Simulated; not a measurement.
{"formula": "Cu6Zn3As4S12", "space_group": "R3", "property": "point defect", "of": {"defect": "Co on Zn's site"}, "method": {"name": "r²SCAN supercell at one k-point, searched from several starting structures in PBEsol, corrected for its size, and set against HSE06's band edges", "program": "VASP 6.6.1, with our DFT code for the band edges and the permittivity, and pydefect 0.10.1 for the correction", "known_error": "Twenty-nine levels of Ti to Cu, nearly all in tetrahedral semiconductors, were 0.2 eV from measured ones on average, but both in gaps of over 3.5 eV were 0.8 too high; formation energies were 0.5 eV off for Schottky and Frenkel pairs, nearly all in halides, and a like calculation of neutral oxygen vacancies was 0.8 eV off."}, "notes": ["Charges from +3 to −3 were calculated, in a supercell of 50 atoms whose images lie 9.9 Å apart. There, at one mean-value k-point, away from Γ, VASP relaxed 38 defect structures with PBEsol, and then, with r²SCAN, the best at each charge that the defect held. A relaxation stops, often at its first step in the second functional, once it is predicted to gain under 4 meV more in the first or 8 meV in the second, and that gain is counted. One that runs out of steps may have up to 50 meV left. The size correction (after Kumagai and Oba) uses a static permittivity of 12.1 to 12.3 by axis.", "Only the nearest neighbours are listed, so longer bonds may be left out.", "The remaining notes are on the crystal's structure and ground state.", "r²SCAN puts Cu's and Ag's filled d levels too high, so such a compound's gap is typically 0.6 to 1.1 eV too narrow, and can close."], "caution": "Some of these results are doubtful; see the notes after them.", "structure": {"cell": {"a": 13.43, "c": 9.141}, "sites": [["Cu", "9b", 0.037, 0.592, 0], ["Cu", "9b", 0.0526, 0.1674, 0.6776], ["Zn", "9b", 0.1067, 0.3584, 0.9963], ["As", "3a", 0, 0, 0.3121], ["As", "9b", 0.1629, 0.1168, 0.9969], ["S", "9b", 0.0311, 0.5977, 0.7501], ["S", "9b", 0.0453, 0.1694, 0.4274], ["S", "9b", 0.1052, 0.3551, 0.7393], ["S", "9b", 0.1921, 0.1317, 0.7541]], "relaxed_in": "r²SCAN", "starting_structure": "a calculated one from the Materials Cloud three-dimensional crystals database, as copied in the data set Massive Atomic Diversity"}, "values": {"host_band_gap_eV": 1.64, "stable_charges": [0, -1], "further_charges_may_be_stable": true, "transition_levels": [{"charges": "0/-1", "above_valence_band_eV": 0.98, "below_conduction_band_eV": 0.66}], "formation_energy_with_fermi_level_at_valence_band_top_eV": {"0": 0.22, "-1": 1.2}, "formation_energy_with_fermi_level_in_mid_gap_eV": 0.22, "growth_for_these_energies": {"favours_the_defect": "most", "chemical_potentials_from_elements_at_0_K_eV": {"Co": -1.14, "Zn": -1.63}, "in_equilibrium_with": ["the phases into which the crystal would decompose, in its place", "elemental As", "solid As₄S₄ from the Materials Project", "solid ZnS from the Materials Project", "solid CoAs₃ from the Materials Project"]}, "unpaired_electrons": {"0": 3, "-1": 2}, "capture_of_a_carrier": {"charge_before": -1, "captures": "hole", "zero_phonon_line_eV": 0.98, "relaxation_energy_eV": 0.14, "mean_phonon_energy_meV": 27, "huang_rhys_factor": null, "classical_barrier_to_nonradiative_capture_eV": null, "emission_peak_if_radiative_eV": 0.84, "emission_width_at_300_K_eV": 0.21}}, "ground_state": {"method": "r²SCAN", "program": "our DFT code", "energy_above_hull_meV_per_atom": 32, "magnetic_order": "none"}, "notes_on_the_results": {"notes": ["Aligned by the mean electrostatic potential, HSE06's valence-band top lies 0.55 eV below r²SCAN's, and its conduction-band bottom 0.16 eV above r²SCAN's, whose gap is 0.93 eV with the supercell's settings. Unless it is said below, a deep level stays put while those edges move, so its depth changes by that edge's shift.", "At a charge of 0, with three unpaired electrons and 81% of the atoms' spin on one Co, it has 4 S at 2.26 to 2.32 Å, where Zn had 4 S at 2.32 to 2.37 Å. At a charge of −1, with two unpaired electrons and 89% of the atoms' spin on one Co, it has 4 S at 2.25 to 2.31 Å, where Zn had 4 S at 2.32 to 2.37 Å. At a charge of −3, with two unpaired electrons and 88% of the atoms' spin on one Co, it has 4 S at 2.27 to 2.31 Å, where Zn had 4 S at 2.32 to 2.37 Å.", "These energies put the crystal 32 meV per atom above its competing phases of other formulas, so it is taken as level with them, which narrows the chemical potentials' range or fixes them.", "At a charge of −1 the defect can capture a hole from the valence-band top, which frees 0.98 eV. The atoms then move, by 1.8 amu^½ Å in mass-weighted distance, and give 0.14 eV to phonons, so the emission peaks at 0.84 eV. Of that relaxation, 0.04 eV is the correction for the cell's size, mostly for the ions' polarisation beyond it. The motion and its forces are only those within the cell. By the forces that set off that motion, the phonons' mean energy is 27 meV. That makes the band 0.14 eV wide at half its height in the cold, and 0.21 eV at 300 K. The classical barrier to capture and the Huang–Rhys factor are too sensitive to the small forces that were left on the initial structure to be given. Any error in HSE06's gap passes into these energies. Stiff modes rule the phonons' mean energy, so a Huang–Rhys factor made from it would be a lower bound. This isn't the light of a transition within Co's own d or f shells, which wasn't calculated. In our tests in GaN, this method's emission peaks were 0.15 to 0.9 eV too low.", "Where Co has a partly filled d or f shell, its levels are less sure, since r²SCAN misplaces such a shell. At a charge of +1 a state with two unpaired electrons lay lowest in PBEsol, but had some of its charge in a band. So the one that was kept, with no unpaired electrons, may be an excited state, and that charge more stable than it seems.", "The last two electrons at a charge of −3 were also put into the perfect crystal, with their distortion, and relaxed as the defect was. Their level there is 1.45 eV above the valence-band top. The defect's own level can't be set directly against that, since its size correction puts the whole charge at the guest. With the guest and the pair corrected as two point charges instead, the defect binds each electron 0.14 eV less deeply than the perfect crystal does. The crystal may also hold a deeper pair of another kind, which wasn't sought.", "At a charge of −3 the last two electrons are bound hardly more deeply, if at all, than a pair that the perfect crystal holds by itself. So they may well be the host's, and that charge isn't counted. Whether a charge more negative than −1 is stable isn't known, since that turns on an energy that this method can't give.", "These numbers aren't settled, and are only for information. With the Fermi level at the valence-band top, the formation energy came out at 3.35 eV at a charge of +3, 1.05 eV at +1, 2.81 eV at −2 and 4.21 eV at −3. Counted from the valence-band top, the runs put the level (−1/−3) at 1.50 eV.", "With the Fermi level less than 0.44 eV below the conduction-band bottom its energy is below zero, so it would form until it had pushed the Fermi level back."]}, "run_times": {"this_property": ["Our DFT code, r²SCAN single point (25 atoms, 3×3×3 k-mesh): 21 s on 4 vCPUs (AMD EPYC).", "Our DFT code, HSE06 single point with band energies (25 atoms, 28 k-points, bands at 2 k-points): 4.5 min on 16 vCPUs (AMD EPYC).", "Our DFT code, r²SCAN single point with band energies (25 atoms, 54 k-points, bands at 4 k-points): 17 s on 16 vCPUs (AMD EPYC).", "Our DFT code, r²SCAN DFPT Γ-point phonons, permittivity and Born charges with their ground state (25 atoms, 4×4×4 k-mesh, further k-points of its own for the field's response): 6.5 min on 16 vCPUs (AMD EPYC).", "pydefect, finite-size charge corrections, 48 runs: 2 to 4 s each on 4 vCPUs, summing to 2.1 min.", "Its runs, timed or not, include those on the perfect crystal, and any on an element, but not those behind its hull of competing phases."]}}